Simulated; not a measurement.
{"formula": "Hg3TeSe2", "space_group": "Cc", "property": "lattice thermal conductivity", "of": {"temperature_K": 600}, "method": {"name": "the phonons' Boltzmann equation with three-phonon, four-phonon and isotope scattering but none by electrons, and wave-like tunnelling between branches, on forces from r²SCAN+rVV10", "program": "The DFT code, phono3py 4.13 and FourPhonon 1.3, with our own scripts for the force constants", "known_error": "In our tests near 300 K, some in PBEsol, crystals that were too anharmonic for this method or had imaginary modes came out at 0.3 to 4 times the measured value."}, "notes": ["Te and Se are ordered here on sites with like surroundings, over which a real sample may mix them at random. The conductivity is the ordered model's. Scattering by disorder is left out, so the disordered alloy's may be several times lower, above all where it mixes unlike masses.", "An element's sites are numbered in the order in which the structure lists them.", "The supercells' electrons are smeared by 0.2 eV, which weakens any anomaly that comes from the Fermi surface.", "Wavevectors q are in the reciprocal axes of the conventional cell. After ≡ comes the shortest equivalent one.", "The values leave out spin–orbit coupling."], "caution": "Some of these results are doubtful; see the notes after them.", "structure": {"cell": {"a": 7.675, "b": 13.309, "c": 7.677, "beta": 109.43}, "sites": [["Hg", "4a", 0, 0.0819, 0], ["Hg", "4a", 0.0135, 0.2422, 0.5057], ["Hg", "4a", 0.0156, 0.4063, 0.0232], ["Te", "4a", 0.3869, 0.0848, 0.1356], ["Se", "4a", 0.3833, 0.2556, 0.6355], ["Se", "4a", 0.3836, 0.4178, 0.1322]], "relaxed_in": "r²SCAN+rVV10", "starting_structure": "a calculated one from the Alexandria database"}, "values": {"conductivity_W_per_m_K": null}, "ground_state": {"method": "r²SCAN+rVV10", "program": "dft", "energy_above_hull_meV_per_atom": 21, "magnetic_order": "none"}, "notes_on_the_results": {"notes": ["The conductivity isn't settled, since in displacements as large as thermal motion's at 600 K the cubic forces are 39.5% of the harmonic ones, and we trust force constants of the lattice at rest only up to 30%. The fitted force constants give no imaginary phonon.", "Its phonons' widths are on average 61.0% of their frequencies, counting none as over 100%, where we trust this perturbation theory only up to 8%. Without four-phonon scattering, whose calculated rates are unsure once they are so high, the mean width would be 13.4%. The solution itself came to 0.29 W/(m K), as a mean over directions. That and the figures below may be far off, and count as no values. In our tests, crystals that were too anharmonic mostly came out at 0.4 to 0.9 times their measured conductivities, but CuI at 4 times. The force constants were fitted to the forces in 142 randomly displaced supercells, without the long-range forces of Born charges, which need a gap.", "By direction, the solution came to 0.29 W/(m K) along a, 0.30 along b and 0.29 along c.", "In r²SCAN+rVV10 the crystal has no gap, or one of under 0.1 eV. Heat that electrons carry, which is most of a good metal's, is left out, and so is their scattering of phonons. In our test, InAs, InSb and black phosphorus, whose calculated gaps are under 0.1 eV, came within 13% of their measured conductivities. Cu, TiC and θ-TaN came within 15% of the lattice's part in published calculations that have that scattering, but W was 4 times as high. Al was about 2 to 3.5 times as high as published even without it. TiN, HfN, TaC and NbC, which were checked for their high values, were 4 to 9 times as high as published lattice parts.", "The heat capacity is 1.34 MJ/(m³ K). In displacements as large as classical thermal motion's, the cubic forces are 39% of the harmonic ones. The strongest bonds set that figure, which says little of a loosely held atom. Over all the modes, most of which carry little heat, the phonons' widths are on average 61.0% of their frequencies, and would be 13.4% without four-phonon scattering. Four-phonon collisions make 66% of the scattering of those that carry the heat.", "Half of the heat is carried by phonons below 55 cm⁻¹, and nine tenths below 80, in a spectrum that reaches 176 and whose widest gap runs from 94 to 113. Half is carried by free paths of over 0.94 nm, in modes that hold 1.7% of the heat capacity. Half is carried by phonons that are faster than 1.5 km/s, and half by those that live longer than 0.59 ps. These medians follow whichever modes still carry the heat, so more scattering can raise them.", "By frequency, in steps of 10 cm⁻¹ from zero, the shares of the heat are 13, 9, 4, 3, 13, 16, 15, 17 and 6%, with 3% above 90. By branch, counted from the lowest at each wavevector, the first 6 carry 10, 10, 1, 0, 0 and 0%, and the other 30 together 78%.", "These are the 8 modes with the largest shares of the heat on this mesh of 810 wavevectors, each with its number of equivalent wavevectors, its frequency, speed and lifetime, and their joint share: branch 1 at q = (0, 1/5, 1/9), ×4, 8 cm⁻¹, 1.6 km/s, 5.2 ps, 2.2%; branch 2 at q = (0, 0, 1/9), ×2, 6 cm⁻¹, 1.4 km/s, 8.5 ps, 1.7%; branch 2 at q = (0, 1/5, 0), ×2, 8 cm⁻¹, 1.5 km/s, 6.6 ps, 1.4%; branch 2 at q = (1/9, 0, 0), ×2, 6 cm⁻¹, 1.3 km/s, 9.0 ps, 1.4%; branch 2 at q = (1/9, 1/5, 0), ×4, 11 cm⁻¹, 1.4 km/s, 3.3 ps, 1.0%; branch 1 at q = (0, 0, 1/9), ×2, 5 cm⁻¹, 1.2 km/s, 7.5 ps, 1.0%; branch 1 at q = (0, 1/5, 0), ×2, 4 cm⁻¹, 0.83 km/s, 13 ps, 0.9%; branch 2 at q = (0, 1/5, 1/9), ×4, 10 cm⁻¹, 1.3 km/s, 2.7 ps, 0.8%. The modes nearest Γ also stand for the longer waves that the mesh misses, so their shares, and those of the lowest frequencies, depend on the mesh. The four-phonon rates are sampled at random, so the lifetime and share of a mode that is scattered mostly that way can be far off.", "It would be 77% higher without four-phonon scattering, the same with one isotope of each element, and the same by relaxation times, which treat every collision as resisting the flow. Tunnelling between modes gives 82% of it, or 0.24 W/(m K), which is left out of the shares of the heat above. In grains of 100 nm, whose walls scatter every phonon, it is 0.29 W/(m K), or 100% as much. That includes 0.24 W/(m K) of tunnelling, which was calculated again with the walls' scattering added to the modes' widths. Of the heat in those grains, tunnelling aside, half is carried below 55 cm⁻¹ and nine tenths below 80, and the lowest three branches carry 19%. Tunnelling isn't calculated again for the mean values without four-phonon scattering and with one isotope of each element, but is held at 0.24 W/(m K).", "By the fitted force constants, the lowest optical mode at Γ is 16 cm⁻¹, moving the atoms mostly along a, with 80% of its kinetic energy on Hg (45% on Hg3 and 22% on Hg1) and 15% on Se; and the lowest mode of the waves that double the cell, at the zone-boundary point q = (1, 0, 0) ≡ (0, 1, 0), is 6 cm⁻¹, moving the atoms mostly along b, with 83% of its kinetic energy on Hg (30% on Hg3 and 28% on Hg1). Under 40 cm⁻¹ the fit can be off by tens of cm⁻¹, and can hide a weak instability. A mode can be low because its atoms are heavy, so these shares needn't show which atom is held most loosely.", "At 600 K its phonons are strongly damped. Heat then also shifts their frequencies, which is left out, and can change the value by a third or more.", "Its harmonic spectrum, by frozen waves, leaves it unsettled whether any mode is imaginary.", "The remaining notes are on the crystal's structure and ground state.", "The ground state's bands, in r²SCAN+rVV10, touch or overlap only slightly, and that functional can close a real gap."]}, "run_times": {"this_property": ["Drawing of randomly displaced supercells: 2 s on 4 vCPUs (Intel Xeon).", "r²SCAN+rVV10 single point, 146 runs: from 31 s (36 atoms, 16 k-points) to 2.8 min (60 atoms, 32 k-points) on 16 vCPUs (AMD EPYC), summing to 2.6 h.", "phono3py and FourPhonon, phonon Boltzmann transport with three-phonon scattering and randomly sampled four-phonon processes, after a fit of force constants to given forces (12 atoms, 810 three-phonon q-points): 7.4 min on 16 vCPUs (Intel Xeon).", "Together these used 44 vCPU-hours."]}}